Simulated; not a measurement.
{"material": "amorphous Sb₁₁Te₆₉Se₁₁S₉", "family": "selector and phase-change alloys", "design": {"base": "Te", "second": "Sb", "second_percent": 11, "third": "S", "third_percent": 9, "fourth": "Se", "fourth_percent": 11}, "nominal_atomic_percent": {"S": 9.0, "Sb": 11.0, "Se": 11.0, "Te": 69.0}, "method": "One cell of this glass, which learned potentials quenched from the melt and DFT then relaxed. One cell's values scatter about the glass's. The melts were cooled under a load, which was chosen to bring six trial glasses near their measured densities. So fast a quench leaves more disorder than a real glass has, and the composition may really crystallise or unmix. VASP then calculated the cells in r²SCAN+rVV10 at one k-point, without spin. A cell counts as relaxed if no force is over 0.15 eV/Å. A learned potential proposes how the ions follow a strain or a field, and directions in which it slides are pinned. That can leave one cell's modulus a fifth too high. The moduli are Voigt's averages, an upper bound. Neighbours are counted within 0.4 Å of the sum of their covalent radii but not across four-membered rings, and their means are over the atoms. The mean bond length averages each kind of bond's median. The formation energy is from the elements' crystals and molecules, whose runs had their own cutoff and k-meshes, with no correction. The electrons' responses are plain r²SCAN's. The spectrum is of independent electrons on a finer mesh, with the empty bands raised by HSE06's shift. Tauc's line is fitted where α is 100,000 to 400,000 per cm. The index is at 1550 nm, from that spectrum alone. The index leaves out the defects' absorption, below the Tauc gap or under 0.25 eV in r²SCAN. A nearly gapless cell's index can be a fifth from the others'.", "check_against_measurements": {"summary": "Against measurements on chalcogenide films and glasses, this method's mean error, and its root-mean-square error in a change, were: density 3% low and 4% (32 cases, and 1 with no value); Young's modulus 14% low and 20% (32 cases); index 7% high and 11% (18 cases); dielectric constant κ 4% high and 24% (8 cases, and 2 with no value); Tauc gap 22% low and 29% (27 cases). Over amorphous materials of all sorts, they were 1% high and 2% for 50 bond lengths, and 1% high and 13% for 53 coordination numbers. Between like materials the Tauc gap did no better than predicting no change. There were too few cases to judge dielectric constant κ. No formation energy or thermal conductivity was compared.", "properties": {"density": {"bar": "met", "least_change_taken_as_resolved": "10%"}, "Young's modulus": {"bar": "missed, with an error in a change of 20%, against a bar of 13% and 44% for predicting no change", "least_change_taken_as_resolved": "22%"}, "refractive index": {"bar": "missed, with an error in a change of 11%, against a bar of 3.5% and 22% for predicting no change", "least_change_taken_as_resolved": "13%"}, "mean bond length": {"bar": "missed, with an error in a change of 2.7% among films, against a bar of 2% and 22% for predicting no change", "least_change_taken_as_resolved": "4%"}, "mean coordination number": {"bar": "missed, with an error in a change of 13% (15% among films), against a bar of 10% and 69% for predicting no change", "least_change_taken_as_resolved": "17%"}}, "failed": {"Tauc gap, between like materials": "an error in a change of 29%, against a bar of 9% and 24% for predicting no change"}}, "atoms_in_the_cell": {"S": 9, "Sb": 10, "Se": 11, "Te": 68}, "density_g_per_cm3": 5.516, "mean_coordination": 2.245, "mean_bond_length_angstrom": 2.731, "formation_energy_ev_per_atom": 0.056, "bulk_modulus_gpa": 18.102, "shear_modulus_gpa": 7.666, "failures": [], "structure_from_the_learned_potential": {"cubic_cell_side_angstrom": 14.801, "positions_angstrom": {"S": [[0.496, 2.921, 1.741], [6.283, 10.916, 2.018], [6.476, 5.043, 8.631], [9.915, 2.618, 10.605], [7.503, 8.177, 3.665], [10.359, 3.029, 14.053], [9.434, 6.413, 9.723], [4.438, 1.495, 3.042], [3.241, 2.018, 6.158]], "Sb": [[5.636, 6.014, 2.224], [4.872, 2.392, 0.798], [10.285, 1.079, 12.528], [5.731, 9.82, 4.114], [3.278, 3.388, 4.082], [8.538, 5.881, 7.518], [9.847, 4.551, 12.204], [1.022, 2.951, 6.822], [7.022, 6.509, 10.578], [8.159, 9.23, 1.491]], "Se": [[14.329, 12.394, 3.534], [7.199, 3.497, 1.087], [5.008, 12.601, 13.441], [4.015, 14.766, 13.464], [2.631, 4.78, 7.683], [6.551, 8.555, 7.694], [3.663, 4.683, 1.11], [6.597, 7.921, 14.53], [7.232, 0.856, 12.379], [12.887, 1.097, 11.762], [7.263, 4.754, 12.505]], "Te": [[9.834, 13.585, 10.011], [9.433, 6.321, 0.871], [12.314, 2.585, 4.54], [6.502, 0.209, 7.909], [12.44, 6.32, 1.282], [14.73, 1.51, 3.611], [5.466, 5.066, 4.858], [0.901, 5.31, 13.588], [0.484, 6.697, 1.805], [0.282, 6.003, 4.503], [3.595, 3.211, 12.133], [14.455, 9.857, 6.607], [8.109, 9.999, 11.328], [11.292, 10.615, 13.488], [14.451, 10.243, 12.451], [5.754, 9.636, 12.838], [2.504, 7.641, 5.139], [12.752, 4.372, 7.954], [2.825, 7.287, 12.97], [11.085, 10.784, 9.856], [9.208, 4.898, 3.3], [12.003, 7.094, 7.406], [0.716, 1.429, 9.178], [1.072, 10.248, 4.216], [12.872, 4.761, 10.69], [12.702, 0.047, 0.683], [13.151, 13.495, 12.621], [14.19, 2.084, 14.425], [13.578, 12.137, 10.063], [10.364, 7.953, 13.042], [2.005, 12.949, 10.452], [10.163, 11.986, 2.568], [7.167, 14.266, 1.731], [0.508, 9.475, 0.301], [2.929, 13.541, 6.102], [7.504, 10.783, 8.345], [12.931, 6.754, 13.33], [8.937, 12.778, 0.139], [4.993, 11.99, 9.324], [7.706, 11.762, 5.526], [8.651, 1.671, 2.394], [12.415, 11.729, 6.258], [11.103, 0.083, 3.95], [3.064, 11.049, 14.45], [9.552, 3.207, 6.935], [10.285, 14.289, 6.632], [3.375, 12.264, 2.167], [7.03, 2.35, 6.193], [3.649, 8.129, 2.551], [11.582, 5.941, 4.362], [6.986, 2.191, 10.211], [2.213, 10.234, 11.345], [3.843, 8.041, 8.548], [0.986, 13.616, 1.804], [12.573, 0.545, 8.031], [4.22, 1.785, 9.844], [3.261, 11.049, 7.374], [7.613, 13.04, 11.671], [3.862, 5.893, 10.802], [5.654, 13.782, 5.322], [1.576, 14.321, 12.824], [11.337, 8.645, 3.72], [10.266, 9.667, 6.088], [14.358, 14.069, 6.259], [12.515, 10.953, 1.2], [12.973, 8.49, 9.589], [0.734, 3.685, 11.157], [1.224, 6.904, 8.082]]}}, "structure_relaxed_by_dft": {"cubic_cell_side_angstrom": 14.929, "positions_angstrom": {"S": [[0.405, 3.084, 1.768], [6.396, 11.078, 2.061], [6.431, 4.925, 8.552], [10.037, 2.682, 10.731], [7.746, 8.405, 3.731], [10.33, 3.161, 14.157], [9.383, 6.349, 9.631], [4.274, 1.556, 3.039], [3.21, 2.002, 6.211]], "Sb": [[5.766, 6.002, 2.315], [4.876, 2.431, 0.813], [10.355, 1.169, 12.677], [5.99, 10.069, 4.256], [3.213, 3.479, 4.163], [8.496, 5.766, 7.418], [9.836, 4.654, 12.281], [0.946, 2.678, 6.959], [6.931, 6.452, 10.454], [8.24, 9.413, 1.507]], "Se": [[14.466, 12.599, 3.571], [7.287, 3.504, 1.036], [5.003, 12.634, 13.552], [4.007, 14.802, 13.728], [2.393, 4.787, 7.498], [6.554, 8.582, 7.424], [3.743, 4.767, 1.189], [6.608, 7.974, 14.74], [7.406, 0.813, 12.427], [13.123, 0.998, 12.031], [7.188, 4.716, 12.437]], "Te": [[10.141, 13.654, 10.261], [9.595, 6.443, 0.837], [12.374, 2.532, 4.37], [6.84, 0.246, 8.351], [12.485, 6.319, 1.264], [14.925, 1.671, 3.662], [5.533, 4.972, 4.905], [0.856, 5.497, 13.664], [0.615, 6.824, 1.594], [0.37, 6.403, 4.355], [3.598, 3.251, 12.42], [14.526, 9.647, 6.292], [8.147, 10.056, 11.289], [11.34, 10.728, 13.693], [14.568, 10.244, 12.62], [5.844, 9.657, 13.008], [2.727, 7.827, 4.982], [13.008, 4.922, 7.74], [2.836, 7.342, 12.922], [11.33, 10.85, 10.138], [9.248, 4.962, 3.243], [12.021, 7.638, 7.646], [1.014, 1.367, 9.495], [1.183, 10.575, 4.191], [12.947, 4.045, 10.336], [12.884, 0.129, 0.833], [13.212, 13.622, 13.158], [14.216, 2.24, 14.575], [13.728, 12.275, 10.462], [10.403, 8.115, 13.189], [2.001, 13.054, 10.692], [10.012, 12.201, 2.456], [7.117, 14.423, 1.69], [0.417, 9.548, 0.533], [3.097, 13.801, 6.447], [7.478, 10.66, 8.319], [12.906, 6.789, 13.431], [8.875, 13.003, 14.926], [5.087, 11.87, 9.411], [7.611, 12.226, 5.618], [8.565, 1.721, 2.472], [12.619, 11.725, 6.404], [11.115, 0.072, 4.156], [3.158, 11.057, 14.609], [9.748, 3.19, 6.945], [10.578, 14.324, 6.907], [3.492, 12.402, 2.145], [7.456, 1.853, 6.169], [3.894, 8.258, 2.527], [11.389, 6.097, 4.671], [7.029, 2.279, 10.331], [2.218, 10.288, 11.451], [3.492, 7.917, 8.65], [1.112, 13.766, 1.868], [12.845, 0.401, 8.226], [4.209, 1.837, 10.143], [3.351, 11.158, 7.413], [7.786, 13.05, 11.654], [3.794, 5.847, 10.759], [5.498, 13.943, 4.895], [1.585, 14.29, 13.108], [11.688, 8.603, 3.462], [10.458, 10.067, 5.615], [14.844, 14.308, 6.542], [12.453, 11.216, 1.414], [13.166, 8.512, 10.012], [0.7, 3.697, 11.161], [0.967, 6.825, 8.221]]}}, "run_times": ["melt and quench on a learned NEP in LAMMPS, and an anneal on PET-MAD-S 1.6, 6 runs (97 to 102 atoms): 667 to 1,267 s each on 4 vCPUs (AMD EPYC, Intel Xeon).", "r²SCAN+rVV10 relaxation in VASP, 6 runs (97 to 102 atoms): 821 to 4,314 s each on 16 vCPUs (AMD EPYC, Intel Xeon).", "a step, with no result, 4 runs: 104 to 145 s each on 16 vCPUs (AMD EPYC, Intel Xeon).", "r²SCAN+rVV10 elastic constants in VASP, 2 runs (97 to 98 atoms): 1,264 to 1,355 s each on 16 vCPUs (Intel Xeon).", "HSE06 levels in VASP, 4 runs (97 to 102 atoms): 211 to 700 s each on 16 vCPUs (AMD EPYC, Intel Xeon).", "r²SCAN optical spectrum in VASP, 4 runs (97 to 102 atoms): 467 to 1,149 s each on 16 vCPUs (AMD EPYC, Intel Xeon).", "r²SCAN+rVV10 elastic constants in VASP, with no result, 3 runs: 284 to 2,218 s each on 16 vCPUs (AMD EPYC, Intel Xeon)."]}